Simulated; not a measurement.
{"formula": "Rb2Ag2ZrS4", "space_group": "C222", "property": "orbital make-up of the electronic states", "method": {"name": "r²SCAN+rVV10, with Löwdin's projections of the states", "program": "our DFT code", "known_error": "In our tests on 61 crystals, our DFT code and VASP agreed within 0.05 eV on a centre and 1 point on a share nine times in ten, but another choice of orbitals often changes a share by 10 to 60% of itself, and typically moves a centre by 0.1 eV, or by 0.3 for an early metal's d and 0.7 for a metal's p."}, "notes": ["Our DFT code projects the states on free atoms' orbitals, made orthogonal by Löwdin's method, and our own script averages over energy, so counts and shares are approximate.", "A shell's centre is the mean energy of the middle 80% of its filled states, over all its element's atoms, and its marks are the means around their 10% and 90% points. Its count includes its share of the bonds, so a formally empty shell has one too.", "Energies are from the valence-band top, and states are counted down to −12 eV, or −17 for Rb 4p, Zr 4d and S 3p. A shell may have gaps between its marks, so its centre is a mean and needn't be a level. Weight in a distant band can pull a mark far out, and the centre too.", "The shares of the highest filled and the lowest empty state are means over any states that are degenerate with them. Those within 0.3 eV can differ, since a flatter band nearby can outweigh that state.", "These states are calculated without spin–orbit coupling, which would split Rb 4p.", "The remaining notes are on the crystal's structure and ground state.", "r²SCAN+rVV10 puts Cu's and Ag's filled d levels too high, so such a compound's gap is typically 0.6 to 1.1 eV too narrow, and can close."], "caution": "Some of these results are doubtful; see the notes after them.", "structure": {"cell": {"a": 6.033, "b": 13.347, "c": 6.016}, "sites": [["Rb", "4k", 0.25, 0.25, 0.2696], ["Ag", "2a", 0, 0, 0], ["Ag", "2c", 0.5, 0, 0.5], ["Zr", "2b", 0, 0.5, 0], ["S", "8l", 0.2298, 0.3924, 0.7709]], "relaxed_in": "r²SCAN+rVV10", "starting_structure": "a calculated one, made by putting other elements into a structure from the Materials Project or the Crystallography Open Database and relaxing it with the learned potential PET-OMat"}, "values": {"filled_shells": {"Rb 4p": {"electrons_per_atom": 6.0, "centre_eV": -10.74, "lower_mark_eV": -10.9, "upper_mark_eV": -10.6}, "Ag 4d": {"electrons_per_atom": 9.8, "centre_eV": -3.43, "lower_mark_eV": -4.4, "upper_mark_eV": -1.3}, "Zr 4d": {"electrons_per_atom": 2.9, "centre_eV": null, "lower_mark_eV": null, "upper_mark_eV": -1.2}, "S 3p": {"electrons_per_atom": 4.9, "centre_eV": -2.2, "lower_mark_eV": -4.3, "upper_mark_eV": -0.5}}, "shares_within_0.3_eV_of_the_valence_band_top_percent": {"S 3p": 74, "Ag 4d": 22, "Zr 4d": 1, "the rest": 3}, "shares_within_0.3_eV_of_the_conduction_band_bottom_percent": {"Zr 4d": 17, "S 3p": 10, "Ag 4d": 1, "the rest": 72}, "shares_of_the_highest_filled_state_percent": {"S 3p": 73, "Ag 4d": 25, "the rest": 2}, "shares_of_the_lowest_empty_state_percent": {"S 3p": 7, "Zr 4d": 1, "the rest": 92}}, "ground_state": {"method": "r²SCAN+rVV10", "program": "our DFT code", "energy_above_hull_meV_per_atom": 17, "magnetic_order": "none"}, "notes_on_the_results": {"notes": ["Part of Zr 4d lies far down, among the s bands, which pull its lower mark down to −8.8 eV, and can pull its centre too, which comes out at −2.71 eV, so neither is given as a value.", "The highest energy at which Rb 4p holds most of the states is −10.60 eV, and the next band begins 5.85 eV above that.", "The rest of the states lies in shells that aren't named, such as most elements' outer s, or in no orbital, as between the atoms. At the conduction-band bottom it is so large that the named shells are a poor description. Most metals' empty p shells aren't projected on, so their neighbours' counts and shares take in part of that weight."]}, "run_times": {"this_property": ["Our DFT code, r²SCAN+rVV10 single point with density of states (9 atoms, 100 k-points, 900-point k-mesh for the density of states): 44 s on 16 vCPUs (Intel Xeon)."]}}